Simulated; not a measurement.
{"formula": "Cs2GeF4", "space_group": "P2_1/m", "property": "Bader charges", "method": {"name": "r²SCAN, with Bader's analysis of the density", "program": "our DFT code", "known_error": "In our tests on over 100 crystals, our DFT code's and VASP's mean charges of an element differed by 0.01 e in the median, and by about 0.3 e at most, in perchlorates, where our DFT code's match a calculation with all the electrons."}, "notes": ["Sites are numbered by element in the order of the structure's list, and are given only where an element's atoms differ by 0.05 e or more.", "A Bader charge is not an oxidation state: in a salt it's usually smaller, and in an alloy it also counts how the atoms share the space.", "Our own script averages the atoms' charges, and gives any maximum of the density on a bond between two like atoms of a non-metal or metalloid to those atoms.", "The remaining notes are on the crystal's structure and ground state.", "The gap of a halide in r²SCAN is typically 25 to 35% too narrow, by our tests."], "caution": "The crystal's structure or ground state is in some doubt; see the notes after the results.", "structure": {"cell": {"a": 7.852, "b": 5.59, "c": 10.113, "beta": 109.06}, "sites": [["Cs", "2e", 0.2093, 0.25, 0.0896], ["Cs", "2e", 0.7805, 0.25, 0.5729], ["Ge", "2e", 0.3785, 0.25, 0.7421], ["F", "2e", 0.1794, 0.25, 0.5827], ["F", "2e", 0.8798, 0.25, 0.8674], ["F", "4f", 0.4853, 0.0152, 0.6726]], "relaxed_in": "r²SCAN", "starting_structure": "a calculated one from the Alexandria database"}, "values": {"mean_charges_e": {"Cs": 0.91, "Ge": 1.42, "F": -0.81}, "charges_of_unlike_sites_e": {"F1": -0.79, "F2": -0.89, "F3": -0.78}, "mean_basin_volumes_Å3": {"Cs": 37.6, "Ge": 25.4, "F": 18.0}}, "ground_state": {"method": "r²SCAN", "program": "our DFT code", "energy_above_hull_meV_per_atom": 102, "magnetic_order": "none"}, "notes_on_the_results": {"notes": ["The basins leave out 18% of the cell, where the density is under 0.001 electrons per bohr³.", "The remaining notes are on the crystal's structure and ground state.", "The crystal's relaxation moved far from the starting structure."]}, "run_times": {"this_property": ["Our DFT code, r²SCAN single point with Bader charges (14 atoms, 96 k-points): 10 s on 16 vCPUs (Intel Xeon)."]}}